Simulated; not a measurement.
{"formula": "Bi2OS2", "space_group": "C2/m", "property": "surface energy and band edges", "of": {"face": "(4 0 -1)", "termination": "half a plane of Bi, with S (out of OS) at 0.17 Å, O (out of OS) at 2.29 Å, half a plane of Bi at 2.37 Å and S at 2.51 Å beneath it as cut"}, "method": {"name": "r²SCAN+rVV10 on a slab, with HSE06 for the band edges that are marked so", "program": "dft", "known_error": "In our tests on ten faces, ionisation energies were on average 0.4 eV off in HSE06 and 0.8 in r²SCAN, and up to 1.1 and 1.7 too low (MgO), and seven faces' affinities 0.3 and 0.4 eV off on average, and up to 0.9 and 1.2; the surface energy is untested."}, "notes": ["The band edges are the crystal's own, and leave out the face's states in the gap.", "Layers, chains or molecules can stay where the learned potential left them, with forces under the limit, so the outer atoms' moves are unsure.", "The cut isn't flat, but goes round some atoms.", "The cut breaks 4.7 Bi–S (2.97 Å) bonds per nm², for the two new faces together.", "The slab is bare and stoichiometric. A learned potential (PET-OMat) chose its cut and starting positions, from which r²SCAN+rVV10 relaxed it, with its middle held. A reconstruction may have been missed.", "The remaining notes are on the crystal's structure and ground state.", "Without spin–orbit coupling, the gap in r²SCAN+rVV10 of a compound of Pb, Bi or Po can be far wider than the real one, as it is in PbTe and Bi₂Te₃.", "With spin–orbit coupling a gap in r²SCAN+rVV10 is usually too narrow, so it needn't be nearer the real one than the gap without."], "caution": "The crystal's structure or ground state is in some doubt; see the notes after the results.", "structure": {"cell": {"a": 10.986, "b": 4.108, "c": 10.546, "beta": 102.08}, "sites": [["Bi", "4i", 0.1119, 0, 0.3828], ["Bi", "4i", 0.198, 0, 0.863], ["O", "4i", 0.2421, 0, 0.0705], ["S", "4i", 0.3476, 0, 0.4097], ["S", "4i", 0.4173, 0, 0.7959]], "relaxed_in": "r²SCAN+rVV10", "starting_structure": "a calculated one from the Alexandria database", "slab": {"atoms": 60, "thickness_A": 16.5, "surface_cell": {"a": 4.11, "b": 20.76, "gamma": 84.3}}}, "values": {"surface_energy_J_per_m2": 0.42, "ionisation_energy_eV": 4.97, "electron_affinity_eV": 3.35, "ionisation_energy_hse06_eV": 5.21, "electron_affinity_hse06_eV": 3.18, "gap_at_face_eV": 1.44, "empty_surface_states_below_conduction_bottom_eV": 0.18, "tensile_surface_stress_averaged_over_directions_N_per_m": -0.1, "outer_atoms_move_out_from_slab_middle_A": {"Bi": -0.34}}, "ground_state": {"method": "r²SCAN+rVV10", "program": "dft", "energy_above_hull_meV_per_atom": 56, "magnetic_order": "none"}, "notes_on_the_results": {"notes": ["The values leave out spin–orbit coupling, which takes the crystal's gap from 1.62 to 1.20 eV, and can move both band edges.", "The remaining notes are on the crystal's structure and ground state.", "The crystal lies 56 meV per atom above another structure of this formula, one from the Materials Project in space group P4/nmm."]}, "run_times": {"this_property": ["The learned potential PET-OMat, first guess at the structure, which DFT may not use (10 atoms): 16 s on 4 vCPUs (AMD EPYC).", "The learned potential PET-OMat, screening and relaxations of candidate slabs, 2 runs (at most 128 atoms): 95 s (1 face) and 5.0 min (16 faces) on 16 vCPUs (AMD EPYC).", "r²SCAN+rVV10 relaxation in a fixed cell, 4 runs (cell with vacuum): from 21 s (30 atoms, 8 k-points, 5 steps) to 53 s (60 atoms, 4 k-points, 8 steps) on 16 vCPUs (AMD EPYC), summing to 2.0 min.", "r²SCAN+rVV10 single point, 5 runs (cell with vacuum): from 11 s (30 atoms, 10 k-points) to 19 s (60 atoms, 5 k-points) on 16 vCPUs (AMD EPYC), summing to 76 s.", "r²SCAN+rVV10 single point, 3 runs: from 8 s (10 atoms, 50 k-points) to 20 s (30 atoms, 6 k-points, cell with vacuum) on 4 vCPUs (AMD EPYC), summing to 37 s.", "r²SCAN+rVV10 single point with band energies, 2 runs (cell with vacuum): 30 s (40 atoms, 10 k-points, bands at 21 k-points) and 33 s (60 atoms, 5 k-points, bands at 14 k-points) on 16 vCPUs (AMD EPYC).", "r²SCAN+rVV10 single point with band energies, 2 runs (10 atoms, bands at 1 k-point): 6 s (30 k-points) and 7 s (60 k-points) on 4 vCPUs (AMD EPYC).", "HSE06 single point with band energies (10 atoms, 60 k-points, bands at 5 k-points): 26 s on 16 vCPUs (AMD EPYC).", "HSE06 single point, 2 runs (cell with vacuum): 59 s (30 atoms, 6 k-points) and 78 s (40 atoms, 3 k-points) on 16 vCPUs (AMD EPYC).", "Together these used 3.7 vCPU-hours.", "These runs were for 2 cuts of its faces together."]}}